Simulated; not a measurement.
{"material": "amorphous SiO₂/largely crystalline HfO₂ with an oxide layer of Sm, at 3.6×10¹⁴ cations/cm²", "family": "thinner and thicker dipole layers between amorphous silica and largely crystalline hafnia", "design": {"dopant": "Sm", "codopant": null, "share": 50, "cations": 4}, "added_cations_1e14_per_cm2": {"Sm": 3.63}, "method": "Learned potentials made this structure. NEP89 quenched the two films, and PET-MAD relaxed them, and then, with every mass set to 25 u, melted the middle of the stack at 5000 K, held it at 3200 K for 4.5 ps, cooled it to 1400 K in 9 ps and then to 100 K, and relaxed it. r²SCAN in our DFT code at 500 eV (PAW, Γ point, dipole correction) then relaxed it for up to 12 steps, towards 0.12 eV/Å. Atoms tagged 0 stayed where the potentials put them, and those tagged 2 moved as one body. The undoped stacks' and crystalline oxides' values were calculated beforehand in our DFT code, with the same PAW files. A threshold shift is the vacuum step of a blank, which is the same stack with a layer of HfO₂, less this stack's. The learned potential is poor for open 4f shells, so it melted Y in place of Sm, and only the DFT relaxation tells the two apart. There Sm is trivalent, with its 4f electrons held in the core, so their levels are left out of the gap. The blank's layer has as many cations as this one. What HSE06 adds to the blank is taken from a blank with eight. No cell was tested for whether bonds still join the silica to the hafnia.", "check_against_measurements": "At this dose the method failed its check. With La, Al and Y, mean shifts from the blank were 0.165 V off, where predicting no shift gives 0.166, though the three came out in the measured order. From the stack with no layer, which wasn't the check's zero, they were 0.05 V off. The measured values were interpolated or scaled from other doses, and the other elements and quantities are unchecked at this one. No measured shift was compared for Sm.", "limits": "There is no silicon channel, gate metal or fixed charge, and the layer was put at the interface by hand. The potentials have no explicit long-range electrostatics. PET-MAD's energies favour large dipoles more than r²SCAN's do, so it probably exaggerates differences between layers. The slab's free faces can set its gap. The melt's height is fixed by an assumed volume for each oxide, which the added thickness mostly repeats.", "note": "This is one small glass. Its step scatters from glass to glass by 0.6 to 1.2 V, depending on the layer, so only the mean of many is a prediction. A state's shares are as our DFT code divides it among the atoms, and another division would give other shares.", "caution": "Some of these results are doubtful; see the notes after them.", "zero_of_the_shifts": "The blank only adds HfO₂ to HfO₂, which should shift nothing, yet its vacuum step lies 0.21 ± 0.05 V from that of the stack with no layer, for an unknown cause. So the zero of these shifts is unsure by about that much, and those from the blank were mostly more negative than the measured ones.", "threshold_shift_of_all_cells_V": {"mean": -0.344, "standard_error": 0.074, "cells": 128, "mean_from_the_stack_with_no_layer": -0.13}, "r2SCAN": {"vacuum_step_hafnia_less_silica_eV": 0.07, "slab_gap_eV": 3.569, "highest_filled_state_shares": {"Si": 0.0, "O": 0.96, "Hf": 0.04, "Sm": 0.0}, "lowest_empty_state_shares": {"Si": 0.01, "O": 0.43, "Hf": 0.55, "Sm": 0.01}, "threshold_shift_V": -0.758, "largest_force_left_eV_per_angstrom": 0.043, "dopants": {"Sm": {"effective_coordination_number": 4.66, "oxygen_bond_angstrom": 2.297, "share_of_its_oxygens_on_Si": 0.53, "share_of_its_oxygens_on_Hf": 0.71}}, "Si_O_Si_bridges": 41, "oxygens_on_one_Si": 14, "O_O_bonds": 0}, "structure_from_the_learned_potentials": {"cell_angstrom": [10.5, 10.5, 28.0], "elements": "Si O O O O O O O O O Si O Si O O Si Si Si O O O O Si O O O O O Si O O Si O O O Si Si O O O O O O O O Si O Si O O Si Si Si O Si Si Si Si O O Si O O Si O O O Si O O Si O O O Hf Hf Hf O O Hf Hf O O O O Hf O O O Hf O O Hf O O O Hf O O Hf Hf Hf O Hf O O O O Hf O Hf O O O Hf Hf O O O O Hf O Hf O Hf O O O O Hf O O O O O O O Hf O O O O Hf Hf O O Sm O Sm Sm Sm O O O", "tags": "1011111110001011000010010010010011111100010010001011111110001100110001112112111111112222111212121212212112212222211121222121221212221121112112221111111111", "positions_angstrom": [[4.892, 4.791, 9.762], [1.604, 3.578, 8.674], [9.029, 1.693, 9.614], [4.107, 3.493, 10.303], [9.463, 4.218, 9.394], [8.064, 10.031, 10.284], [7.325, 0.607, 12.987], [6.848, 7.347, 11.524], [4.987, 8.847, 10.687], [5.848, 6.997, 9.036], [1.526, 3.075, 7.14], [8.261, 9.441, 5.409], [8.128, 4.816, 10.155], [1.726, 1.472, 7.075], [9.297, 3.775, 17.068], [9.58, 7.799, 16.096], [8.939, 3.014, 6.056], [4.393, 4.19, 7.082], [9.164, 0.213, 7.532], [5.529, 4.785, 6.024], [5.009, 0.944, 10.515], [5.599, 0.946, 6.238], [9.341, 0.075, 5.915], [9.713, 0.761, 12.06], [7.541, 5.536, 7.594], [2.897, 3.779, 6.477], [1.516, 3.568, 16.682], [0.413, 10.182, 5.653], [8.28, 0.438, 8.853], [10.236, 6.523, 15.205], [4.138, 5.215, 8.315], [7.196, 8.347, 6.042], [1.03, 5.426, 10.508], [8.603, 8.942, 12.607], [0.501, 0.187, 9.941], [10.257, 1.421, 10.628], [1.42, 9.444, 9.522], [5.56, 2.915, 12.376], [1.435, 9.415, 7.893], [3.192, 10.084, 6.005], [8.231, 4.339, 5.352], [1.593, 7.05, 12.55], [5.116, 2.912, 7.778], [6.744, 0.899, 8.568], [8.344, 6.431, 9.73], [7.1, 5.345, 6.034], [7.702, 2.66, 7.079], [7.386, 6.855, 8.538], [2.826, 9.865, 10.181], [7.171, 6.848, 5.354], [0.528, 4.044, 9.842], [5.543, 7.343, 10.596], [4.47, 2.302, 11.362], [6.534, 4.467, 9.743], [4.383, 10.125, 9.845], [8.271, 7.374, 12.329], [8.281, 10.362, 11.914], [1.708, 10.411, 6.636], [7.702, 8.119, 7.571], [9.097, 1.572, 5.264], [7.799, 3.648, 16.395], [10.18, 9.011, 15.169], [4.488, 10.1, 8.234], [6.295, 1.896, 7.376], [9.681, 6.813, 11.82], [3.21, 1.636, 12.08], [5.653, 8.899, 6.059], [4.717, 10.113, 6.625], [10.487, 3.394, 6.566], [4.664, 6.0, 10.912], [0.701, 6.843, 11.242], [0.893, 8.044, 10.136], [4.574, 5.918, 22.736], [10.136, 2.017, 15.272], [3.798, 5.752, 15.959], [6.013, 9.421, 21.209], [10.369, 1.971, 17.314], [2.42, 7.361, 16.471], [10.314, 7.798, 17.508], [7.218, 0.714, 18.438], [1.584, 7.739, 18.375], [1.002, 9.559, 19.104], [6.15, 2.314, 19.044], [2.242, 5.513, 14.733], [2.132, 5.92, 22.685], [0.762, 2.42, 21.204], [9.825, 9.419, 22.736], [4.898, 0.67, 20.918], [1.113, 5.869, 19.024], [3.196, 1.95, 16.088], [6.142, 9.567, 19.078], [10.147, 7.67, 20.921], [1.468, 7.44, 14.512], [4.899, 7.669, 20.923], [0.855, 2.471, 19.077], [10.148, 4.17, 20.92], [6.607, 0.617, 14.924], [2.132, 2.42, 22.677], [3.766, 5.226, 18.119], [8.679, 4.168, 22.313], [6.016, 2.419, 21.214], [5.118, 3.708, 18.013], [9.825, 5.919, 22.736], [5.007, 9.133, 17.528], [2.262, 1.414, 14.484], [4.898, 4.168, 20.922], [2.174, 0.667, 20.722], [1.535, 0.83, 17.003], [0.764, 5.92, 21.21], [2.132, 9.423, 22.683], [3.426, 4.167, 22.31], [7.383, 2.422, 22.692], [7.426, 4.165, 20.729], [4.843, 1.321, 14.823], [2.015, 4.113, 18.609], [6.431, 7.512, 15.003], [7.426, 0.675, 20.729], [9.107, 0.756, 18.131], [7.425, 7.669, 20.728], [4.573, 9.419, 22.733], [3.426, 0.668, 22.308], [4.043, 0.375, 17.14], [6.013, 5.918, 21.212], [5.241, 5.915, 14.512], [3.427, 7.668, 22.311], [7.383, 9.423, 22.683], [5.134, 7.362, 16.608], [2.176, 4.171, 20.724], [3.35, 8.962, 18.617], [8.678, 7.669, 22.312], [9.827, 2.418, 22.733], [10.147, 0.669, 20.918], [7.226, 2.087, 16.434], [6.726, 4.559, 17.198], [4.574, 2.417, 22.736], [3.421, 2.508, 18.387], [7.748, 6.66, 13.678], [2.526, 0.361, 18.689], [7.383, 5.92, 22.685], [8.178, 4.579, 11.724], [6.663, 10.151, 16.707], [2.176, 7.669, 20.727], [0.763, 9.42, 21.208], [8.679, 0.669, 22.312], [4.338, 3.686, 16.125], [0.533, 2.795, 10.926], [0.04, 4.296, 15.156], [2.122, 9.281, 14.005], [3.72, 0.07, 13.372], [6.645, 4.539, 13.211], [0.431, 0.314, 14.22], [5.741, 9.271, 14.369], [8.063, 4.072, 14.851], [7.99, 7.695, 16.198]]}, "structure_after_r2SCAN": {"cell_angstrom": [10.5, 10.5, 28.0], "elements": "Si O O O O O O O O O Si O Si O O Si Si Si O O O O Si O O O O O Si O O Si O O O Si Si O O O O O O O O Si O Si O O Si Si Si O Si Si Si Si O O Si O O Si O O O Si O O Si O O O Hf Hf Hf O O Hf Hf O O O O Hf O O O Hf O O Hf O O O Hf O O Hf Hf Hf O Hf O O O O Hf O Hf O O O Hf Hf O O O O Hf O Hf O Hf O O O O Hf O O O O O O O Hf O O O O Hf Hf O O Sm O Sm Sm Sm O O O", "tags": "1011111110001011000010010010010011111100010010001011111110001100110001112112111111112222111212121212212112212222211121222121221212221121112112221111111111", "positions_angstrom": [[4.885, 4.783, 9.764], [1.604, 3.578, 8.674], [9.021, 1.694, 9.603], [4.057, 3.501, 10.272], [9.455, 4.217, 9.286], [8.09, 9.999, 10.257], [7.294, 0.553, 12.934], [6.887, 7.416, 11.497], [4.997, 8.836, 10.693], [5.848, 6.997, 9.036], [1.526, 3.075, 7.14], [8.261, 9.441, 5.409], [8.128, 4.771, 10.105], [1.726, 1.472, 7.075], [9.328, 3.463, 17.027], [9.665, 7.388, 16.092], [8.939, 3.014, 6.056], [4.393, 4.19, 7.082], [9.164, 0.213, 7.532], [5.529, 4.785, 6.024], [4.915, 0.909, 10.518], [5.599, 0.946, 6.238], [9.341, 0.075, 5.915], [9.709, 0.747, 12.016], [7.541, 5.536, 7.594], [2.897, 3.779, 6.477], [1.535, 3.239, 16.627], [0.413, 10.182, 5.653], [8.28, 0.438, 8.853], [10.306, 6.105, 15.25], [4.138, 5.215, 8.315], [7.196, 8.347, 6.042], [0.998, 5.457, 10.432], [8.694, 8.938, 12.621], [0.566, 0.261, 9.909], [10.256, 1.442, 10.616], [1.384, 9.442, 9.519], [5.37, 2.752, 12.39], [1.435, 9.415, 7.893], [3.192, 10.084, 6.005], [8.231, 4.339, 5.352], [1.539, 6.981, 12.536], [5.116, 2.912, 7.778], [6.744, 0.899, 8.568], [8.333, 6.398, 9.72], [7.1, 5.345, 6.034], [7.702, 2.66, 7.079], [7.386, 6.855, 8.538], [2.816, 9.736, 10.18], [7.171, 6.848, 5.354], [0.5, 4.065, 9.8], [5.568, 7.337, 10.604], [4.288, 2.268, 11.317], [6.516, 4.44, 9.724], [4.351, 10.078, 9.836], [8.28, 7.371, 12.348], [8.29, 10.338, 11.893], [1.708, 10.411, 6.636], [7.702, 8.119, 7.571], [9.097, 1.572, 5.264], [7.825, 3.388, 16.375], [10.418, 8.513, 15.122], [4.488, 10.1, 8.234], [6.295, 1.896, 7.376], [9.637, 6.761, 11.781], [2.985, 1.591, 11.93], [5.653, 8.899, 6.059], [4.717, 10.113, 6.625], [10.487, 3.394, 6.566], [4.702, 5.989, 10.923], [0.654, 6.836, 11.227], [0.79, 8.086, 10.158], [4.538, 5.604, 22.69], [10.025, 1.595, 15.257], [3.863, 5.5, 15.933], [5.977, 9.107, 21.164], [10.325, 1.65, 17.283], [2.456, 7.08, 16.502], [10.323, 7.451, 17.532], [7.197, 0.403, 18.428], [1.598, 7.44, 18.396], [0.964, 9.27, 19.051], [6.129, 2.004, 19.002], [2.358, 5.293, 14.669], [2.096, 5.606, 22.639], [0.726, 2.106, 21.158], [9.789, 9.106, 22.69], [4.862, 0.357, 20.872], [1.108, 5.549, 18.991], [3.18, 1.699, 16.055], [6.12, 9.263, 19.042], [10.111, 7.356, 20.876], [1.552, 7.217, 14.545], [4.863, 7.355, 20.877], [0.87, 2.132, 19.021], [10.112, 3.857, 20.874], [6.624, 0.424, 14.923], [2.096, 2.106, 22.632], [3.771, 4.941, 18.102], [8.643, 3.854, 22.267], [5.98, 2.106, 21.168], [5.13, 3.434, 17.992], [9.789, 5.605, 22.69], [4.945, 8.883, 17.523], [2.255, 1.26, 14.403], [4.862, 3.855, 20.876], [2.138, 0.354, 20.676], [1.501, 0.538, 16.915], [0.728, 5.607, 21.164], [2.096, 9.11, 22.637], [3.39, 3.853, 22.264], [7.347, 2.108, 22.646], [7.39, 3.851, 20.683], [4.858, 1.097, 14.82], [2.01, 3.816, 18.566], [6.458, 7.362, 15.012], [7.39, 0.361, 20.683], [9.08, 0.436, 18.107], [7.389, 7.356, 20.682], [4.537, 9.105, 22.688], [3.39, 0.354, 22.262], [3.993, 0.109, 17.109], [5.977, 5.604, 21.166], [5.29, 5.755, 14.485], [3.391, 7.354, 22.266], [7.347, 9.109, 22.637], [5.15, 7.142, 16.584], [2.14, 3.857, 20.678], [3.325, 8.713, 18.638], [8.642, 7.355, 22.266], [9.791, 2.104, 22.687], [10.111, 0.355, 20.872], [7.226, 1.836, 16.424], [6.743, 4.296, 17.173], [4.538, 2.103, 22.69], [3.422, 2.232, 18.331], [7.759, 6.569, 13.63], [2.46, 0.099, 18.642], [7.347, 5.607, 22.639], [8.221, 4.433, 11.646], [6.602, 9.887, 16.664], [2.14, 7.355, 20.682], [0.727, 9.106, 21.162], [8.643, 0.355, 22.267], [4.356, 3.433, 16.093], [0.481, 2.843, 10.905], [0.135, 3.912, 14.976], [2.344, 9.028, 14.068], [3.803, -0.07, 13.184], [6.639, 4.337, 13.196], [0.466, -0.024, 14.154], [5.85, 9.085, 14.249], [8.086, 3.787, 14.821], [8.076, 7.498, 16.123]]}, "notes_on_the_results": {"known_limit": "Where our DFT code holds a lanthanide's 4f shell in the core, it uses pslibrary's PAW files with an added f projector. That projector was set by agreement with VASP, so a repeat in VASP isn't wholly independent. "}, "run_times": ["melt and quench of 2 cells with the learned potential PET-MAD, 64 runs (154 atoms): 2,962 to 6,970 s each on 4 vCPUs (AMD EPYC).", "r²SCAN relaxation in our DFT code, 128 runs (154 atoms): 125 to 928 s each on 16 vCPUs (AMD EPYC, Intel Xeon).", "HSE06 single point in our DFT code, 4 runs (154 atoms): 391 to 704 s each on 16 vCPUs (AMD EPYC, Intel Xeon)."]}